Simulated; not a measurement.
{"formula": "CrGe2", "space_group": "Pnma", "property": "electric field gradients and quadrupole couplings", "method": {"name": "r²SCAN", "program": "dft", "known_error": "In our tests on 74 crystals, none a known magnet or with a U, 83 quadrupole couplings lay typically 10% from the measured ones, but small ones can be far off, and in four salts with nearly degenerate d orbitals Fe's Mössbauer splittings were mostly 1.6 to 3 times too large."}, "notes": ["The gradients are for atoms at rest. Vzz is the tensor's principal value of largest size. A coupling is the size of eQVzz/h, for the isotope's tabulated quadrupole moment Q (Stone, IAEA, INDC(NDS)-0833, 2021). A site's number counts its element's sites in the structure's order.", "The gradients are those of the magnetic state, whose order, uneven filling of the orbitals or slight distortion can give a site a gradient or an asymmetry that the structure's symmetry forbids. Where it makes a site's atoms differ, the largest is given. An NQR line leaves out the hyperfine field of that order, which would split it.", "The remaining notes are on the crystal's structure and ground state.", "r²SCAN puts the magnetic metals Cr, Fe and Co too low in energy beside many of their compounds, so one that has been made can seem unstable, most of all where that element is among its competing phases.", "r²SCAN can give a metal moments that are too large, or that the real one lacks, and can choose the wrong order.", "r²SCAN's large moments on Cr made several metals' volumes over 5% too large in our tests."], "caution": "Some of these results are doubtful; see the notes after them.", "values": {"sites": {"Cr": {"Vzz_1e21_V_per_m2": -1.92, "asymmetry": 0.84, "Vzz_axis": "towards a neighbouring Ge", "isotope": "53Cr", "quadrupole_coupling_size_MHz": 6.96, "highest_NQR_line_MHz": 3.87}, "Ge1": {"Vzz_1e21_V_per_m2": -9.54, "asymmetry": 0.09, "isotope": "73Ge", "quadrupole_coupling_size_MHz": 45.2, "highest_NQR_line_MHz": 7.53}, "Ge2": {"Vzz_1e21_V_per_m2": 2.69, "asymmetry": 0.56, "isotope": "73Ge", "quadrupole_coupling_size_MHz": 12.7, "highest_NQR_line_MHz": 2.07}}}, "structure": {"cell": {"a": 6.263, "b": 3.538, "c": 8.399}, "sites": [["Cr", "4c", 0.2477, 0.25, 0.172], ["Ge", "4c", 0.3629, 0.25, 0.4591], ["Ge", "4c", 0.4359, 0.25, 0.8647]], "relaxed_in": "r²SCAN", "starting_structure": "a guess, made by putting other elements into another crystal's structure, and relaxing or resizing it with learned potentials"}, "ground_state": {"method": "r²SCAN", "program": "dft", "energy_above_hull_meV_per_atom": 133, "magnetic_order": "antiferromagnetic"}, "notes_on_the_results": {"notes": ["By Löwdin's projections, Cr's d orbitals hold 5.17 electrons, and dxy + dx²−y² − (dxz + dyz)/2 − dz² is −0.03, with z along the axis of Vzz. These counts move charge from anions to cations, so they compare only between sites with like neighbours, and to about 0.03 electron. A positive imbalance makes Vzz more positive, but uneven p orbitals, which aren't counted, often outweigh it.", "At Ge1 and Ge2, a coarser mesh of k-points may change the gradient by up to a quarter, or by 0.04 × 10²¹ V/m² where it is small.", "Where the asymmetry is near 1, Vzz's sign and axis say little.", "The remaining notes are on the crystal's structure and ground state.", "Learned potentials relaxed some other structures of this formula and put them higher, and DFT didn't calculate them, so one may still be lower."]}, "run_times": {"this_property": ["r²SCAN single point with electric field gradients, 2 runs (12 atoms, spin-polarised): 59 s (490 k-points) and 1.7 min (1,040 k-points) on 16 vCPUs (AMD EPYC).", "r²SCAN single point (12 atoms, 490 k-points, spin-polarised): 68 s on 16 vCPUs (AMD EPYC).", "Together these used 62 vCPU-minutes."]}}